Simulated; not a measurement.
{"film": "amorphous GeO₂", "gas": "HBr", "bond": "Ge–O", "reaction": "Ge–O + HBr → Ge–Br + H–O", "method": "Plane-wave PAW DFT in VASP 6.6.1, at Γ, in fixed periodic cells with one molecule and no spin. The learned potential PET-MAD, with D3(BJ), proposed paths from each bond's roomiest sides, chose the bonds that DFT repeats, and chose the optimiser's steps. r²SCAN+rVV10 converged every minimum and saddle on its own forces at 400 eV, and relaxed down both sides of each saddle. Vibrations, and the energies that an outcome or a doubt quotes, are also at those settings. The other energies are single points at those structures, at 600 eV and with harder PAW datasets for most non-metals, in r²SCAN+rVV10, r²SCAN, rev-vdW-DF2 and PBE0-D3(BJ), of which the last three may prefer other structures. The top and the products were also tried as a triplet and with opposed spins, in r²SCAN+rVV10.", "cells": "The film is modelled by 6 periodic cells, with no surface, which were chosen from 11 for a low energy and a wide gap. First the learned potential PET-MAD-S 1.6 quenched them from the melt at a median of about 60 K/ps, with springs to keep hot anions from pairing. r²SCAN, in an earlier build of our DFT code, then aged each by keeping whichever of over 100 local disturbances lowered it, and r²SCAN+rVV10 relaxed it to zero stress. This record uses 3 of them, with their atoms relaxed again in VASP.", "atoms_in_a_cell": {"Ge": 36, "O": 72}, "check_against_measurements": "These reactions missed our check against the literature, which is thin, and covers only H₂O and H₂ at Si–O, Ge–O, Si–Si and Si–N. With zero-point energies, r²SCAN+rVV10's lowest energies of reaction were 0.5 to 1.6 eV under four measured enthalpies, in silica, a sodium silicate and amorphous silicon, with one sign right. That mean error of 1.1 eV, or 530% of their size, misses both our first mark of 35% and the looser 0.3 eV that replaced it. Looking afterwards, we found each measured value between our lowest and typical ones, so these quickly made cells' most strained bonds are probably weaker than those that such measurements see. Only two of three measured orders were right, as H₂ came out harder to free from silicon than from its nitride. Two barriers met their mark of 25% on average, which says little: H₂'s release from silicon was 36% too high, and SiO₂'s typical barrier for H₂O matched a value that a model only extrapolates from the growth of cracks.", "known_errors": "In 14 such reactions of small molecules, all four functionals put the top too low against CCSD(T), by 0.16 to 0.23 eV on average (12 to 18%). So their agreement doesn't bound the error, and a rate may be 10³ to 10⁴ times too high at 25 °C, though tunnelling would raise the true one. Their energies of reaction were 0.03 to 0.05 eV off (4 to 8%). At 26 bonds in films, none of them a sulphide or selenide, our second DFT code agreed in r²SCAN+rVV10 to about 0.01 eV (1 to 2%). So did a 2×2×2 mesh, but for In₂O₃ and silicon's Si–Si, where it was 0.05 to 0.08 eV higher (3 to 13%). The search can miss the molecule's lowest pose near a bond, which leaves a barrier too low. The rest is by the learned potential. In a cell twice as wide, tops moved by 0.05 eV on average (3%) and products by 0.08 eV (13%), mostly down. The choice of random bonds leaves a typical value unsure by about 0.2 eV (11% of a top, and 27% of an energy of reaction), and a lowest value depends on these cells' few most strained bonds. In eight cases of silicon's compounds with no metal, a search with twice the effort moved no lowest or median top or energy of reaction by over 0.07 eV (7% of their mean size).", "definitions": "The molecule H–Y splits across one of the film's bonds M–X, to give M–Y and X–H. Here M is Ge, X is O, and Y is the molecule's Br. Energies over the free gas include the strain of making room in a cell of fixed volume, which a surface would spare, and which can outweigh the bonds' own energies in a dense film or for a large molecule. The molecule reacts alone, inside the film. A second molecule, a surface, a charge or a radical can lower the barrier greatly. Other reactions, as where H goes to an atom that isn't bonded to M, weren't searched, and may be easier or end lower. These products too may lie lower once they have moved further apart. The top is the path's highest saddle, and the barrier counts from the lowest minimum found before it, which is usually the intact molecule near the bond or bound to M. Its way through the film to that minimum isn't included, and may be the slower step. The potential also proposed other forms of the molecule and of the products near the path's two ends, and the ways between those and the path weren't followed. The energy of reaction is that of the products' lowest form found. Where the film relaxed lower once the gas was taken away, energies count from that. Rates are for one bond, by harmonic transition-state theory, with no tunnelling or back reaction. Only the molecule, M, X and X's own H vibrate, none more softly than 60 cm⁻¹. A prefactor goes with the barrier as given, and so holds the zero-point term. The rate at 1 bar is the rate once there times the chance that a molecule is there, in equilibrium with an ideal gas, and free energies have each gas at 1 bar. The film needn't last at these temperatures.", "search": "The cells have 432 such bonds. The potential searched 24 at random, and 24 more whose tops or products were their cell's lowest in a quicker look at the rest. At the random ones it found a saddle at 21, products that didn't last at 2 and no path at 1. Those counts aren't DFT's.", "summary_eV": {"the lowest top over the free gas": {"r²SCAN+rVV10": -0.11, "r²SCAN": 0.25, "rev-vdW-DF2": -0.03, "PBE0-D3(BJ)": 0.05, "note": "M and X stay bonded. The path's stretches weren't all joined by saddles' own descents, so it may have a further hump."}, "the barrier at the bond with the lowest top": {"r²SCAN+rVV10": 0.15, "r²SCAN": 0.15, "rev-vdW-DF2": 0.15, "PBE0-D3(BJ)": 0.21, "note": "M and X stay bonded. The path's stretches weren't all joined by saddles' own descents, so it may have a further hump."}, "the lowest energy of reaction": {"r²SCAN+rVV10": -1.12, "r²SCAN": -0.82, "rev-vdW-DF2": -1.05, "PBE0-D3(BJ)": -1.05, "note": "M and X stay bonded."}, "a typical top over the free gas": {"r²SCAN+rVV10": 0.55, "r²SCAN": 0.9, "rev-vdW-DF2": 0.6, "PBE0-D3(BJ)": 0.73, "note": "It's over 3 bonds. M and X stay bonded at 3 of them. A doubt at one of them: The path's stretches weren't all joined by saddles' own descents, so it may have a further hump."}, "a typical barrier": {"r²SCAN+rVV10": 0.88, "r²SCAN": 0.94, "rev-vdW-DF2": 0.88, "PBE0-D3(BJ)": 1.04, "note": "It's over 3 bonds. M and X stay bonded at 3 of them. A doubt at one of them: The path's stretches weren't all joined by saddles' own descents, so it may have a further hump."}, "a typical energy of reaction": {"r²SCAN+rVV10": 0.28, "r²SCAN": 0.63, "rev-vdW-DF2": 0.35, "PBE0-D3(BJ)": 0.44, "note": "It's over 3 bonds. M and X stay bonded at 3 of them."}}, "methods_agree_on": {"the sign of the lowest energy of reaction": true, "the sign of a typical energy of reaction": true, "the order of the bonds' tops": false, "the order of their energies of reaction": true}, "bonds": [{"cell": 1, "atoms_M_and_X": [6, 62], "chosen_for": "a low top", "outcome": "The path has 2 saddles.", "over_the_free_gas_and_the_bare_film_eV": {"before the top": {"r²SCAN+rVV10": -0.52, "r²SCAN": -0.25, "rev-vdW-DF2": -0.47, "PBE0-D3(BJ)": -0.51}, "top": {"r²SCAN+rVV10": -0.06, "r²SCAN": 0.21, "rev-vdW-DF2": -0.02, "PBE0-D3(BJ)": 0.01}, "products": {"r²SCAN+rVV10": -0.9, "r²SCAN": -0.6, "rev-vdW-DF2": -0.89, "PBE0-D3(BJ)": -0.84}}, "barrier_eV": {"r²SCAN+rVV10": 0.46, "r²SCAN": 0.46, "rev-vdW-DF2": 0.46, "PBE0-D3(BJ)": 0.52}, "r²SCAN+rVV10": {"zero-point_energies_to_add_eV": {"before the top": 0.04, "top": 0.02, "products": 0.15}, "top's_imaginary_wavenumber_with_the_rest_of_the_film_held_per_cm": 67, "each_step's_start,_saddle_and_end_over_the_path's_start,_at_the_search's_settings,_eV": [[0.0, 0.44, 0.17], [0.17, 0.26, -0.35]], "bare_film": {"M's_neighbours_Å": "O 1.75, O 1.75, O 1.75, O 1.76", "X's_neighbours_Å": "Ge 1.75, Ge 1.76", "angles_at_X_from_M_degrees": [127], "distances_Å": {"M–X": 1.75}, "Bader_charges": {"M": 2.51, "X": -1.24}, "gap_at_Γ_eV": {"r²SCAN+rVV10": 3.92, "PBE0-D3(BJ)": 6.01}}, "before the top": {"distances_Å": {"M–X": 1.75, "M–Y": 5.11, "Y–H": 1.44, "X–H": 2.84}, "Bader_charges": {"M": 2.51, "X": -1.24, "Y": -0.19, "H": 0.2}, "Y's_neighbours_Å": "H 1.44", "gap_at_Γ_eV": {"r²SCAN+rVV10": 2.92, "PBE0-D3(BJ)": 4.67}}, "top": {"distances_Å": {"M–X": 1.83, "M–Y": 3.0, "Y–H": 1.75, "X–H": 1.15}, "Bader_charges": {"M": 2.48, "X": -1.25, "Y": -0.55, "H": 0.54}, "gap_at_Γ_eV": {"r²SCAN+rVV10": 2.2, "PBE0-D3(BJ)": 3.88}}, "products": {"distances_Å": {"M–X": 2.92, "M–Y": 2.27, "Y–H": 3.2, "X–H": 0.98}, "Bader_charges": {"M": 2.25, "X": -1.26, "Y": -0.37, "H": 0.66}, "Y's_neighbours_Å": "Ge 2.27", "gap_at_Γ_eV": {"r²SCAN+rVV10": 3.48, "PBE0-D3(BJ)": 5.33}}, "atoms_about_M_at_the_top_Å": "Ge(M) 0.00 0.00 0.00; O -0.78 -0.12 -1.55; O -0.51 -1.34 0.99; O 1.77 -0.18 -0.08; O(X) 0.21 1.64 0.78; H(H) -0.90 1.87 0.97; Br(Y) -2.55 1.27 0.95; Ge 1.50 2.92 0.67; O 0.35 4.15 0.20; O 2.19 3.16 2.25", "rates": {"25 °C": {"log10_prefactor_per_s": 12.3, "log10_rate_once_there_per_s": 4.6, "log10_rate_at_1_bar_per_s": 4.6, "its_range_over_the_methods": [1.2, 4.6], "free_energy_of_reaction_eV": -0.32}, "400 °C": {"log10_prefactor_per_s": 12.0, "log10_rate_once_there_per_s": 8.6, "log10_rate_at_1_bar_per_s": 5.3, "its_range_over_the_methods": [3.3, 5.3], "free_energy_of_reaction_eV": 0.24}, "900 °C": {"log10_prefactor_per_s": 11.9, "log10_rate_once_there_per_s": 9.9, "log10_rate_at_1_bar_per_s": 5.4, "its_range_over_the_methods": [4.2, 5.4], "free_energy_of_reaction_eV": 0.94}}}}, {"cell": 1, "atoms_M_and_X": [14, 52], "chosen_for": "being typical", "outcome": "The path has one saddle. The barrier counts from another minimum of the molecule's, which lies 0.73 eV under the path's start. With the rest of the film held, the reacting atoms have no unstable vibration at the top, so their softest stands in for it, and any rate is rougher. M and X stay bonded in the products.", "over_the_free_gas_and_the_bare_film_eV": {"before the top": {"r²SCAN+rVV10": -0.47, "r²SCAN": -0.22, "rev-vdW-DF2": -0.46, "PBE0-D3(BJ)": -0.47}, "top": {"r²SCAN+rVV10": 0.61, "r²SCAN": 0.96, "rev-vdW-DF2": 0.7, "PBE0-D3(BJ)": 0.77}, "products": {"r²SCAN+rVV10": 0.24, "r²SCAN": 0.6, "rev-vdW-DF2": 0.35, "PBE0-D3(BJ)": 0.39}}, "barrier_eV": {"r²SCAN+rVV10": 1.08, "r²SCAN": 1.18, "rev-vdW-DF2": 1.16, "PBE0-D3(BJ)": 1.24}, "r²SCAN+rVV10": {"zero-point_energies_to_add_eV": {"before the top": 0.03, "top": 0.15, "products": 0.16}, "bare_film": {"M's_neighbours_Å": "O 1.74, O 1.75, O 1.76, O 1.77", "X's_neighbours_Å": "Ge 1.74, Ge 1.75", "angles_at_X_from_M_degrees": [127], "distances_Å": {"M–X": 1.74}, "Bader_charges": {"M": 2.51, "X": -1.25}, "gap_at_Γ_eV": {"r²SCAN+rVV10": 3.92, "PBE0-D3(BJ)": 6.01}}, "before the top": {"distances_Å": {"M–X": 1.74, "M–Y": 4.8, "Y–H": 1.43, "X–H": 5.16}, "Bader_charges": {"M": 2.51, "X": -1.25, "Y": -0.13, "H": 0.15}, "Y's_neighbours_Å": "H 1.43", "gap_at_Γ_eV": {"r²SCAN+rVV10": 3.05, "PBE0-D3(BJ)": 4.8}}, "top": {"distances_Å": {"M–X": 1.94, "M–Y": 2.76, "Y–H": 2.58, "X–H": 0.99}, "Bader_charges": {"M": 2.4, "X": -1.26, "Y": -0.57, "H": 0.68}, "gap_at_Γ_eV": {"r²SCAN+rVV10": 2.62, "PBE0-D3(BJ)": 4.35}}, "products": {"distances_Å": {"M–X": 2.0, "M–Y": 2.44, "Y–H": 3.76, "X–H": 0.98}, "Bader_charges": {"M": 2.35, "X": -1.26, "Y": -0.46, "H": 0.67}, "Y's_neighbours_Å": "Ge 2.44", "gap_at_Γ_eV": {"r²SCAN+rVV10": 2.83, "PBE0-D3(BJ)": 4.61}}, "atoms_about_M_at_the_top_Å": "Ge(M) 0.00 0.00 0.00; O -1.23 1.11 -0.59; O 0.99 0.63 1.32; O -0.99 -1.31 0.68; O(X) 0.37 -1.25 -1.44; H(H) 1.34 -1.41 -1.40; Br(Y) 2.09 1.07 -1.46; Ge 2.76 0.33 1.20; O 2.71 -1.30 0.50; Ge -0.16 -0.92 -3.20; O -1.05 0.55 -3.30; O -1.52 -2.01 -3.30; O 1.33 -0.98 -4.10; O 3.04 -2.88 -2.72", "rates": {"25 °C": {"log10_prefactor_per_s": 9.2, "log10_rate_once_there_per_s": -9.0, "log10_rate_at_1_bar_per_s": -9.1, "its_range_over_the_methods": [-14.0, -9.1], "free_energy_of_reaction_eV": 0.85}, "400 °C": {"log10_prefactor_per_s": 10.0, "log10_rate_once_there_per_s": 1.9, "log10_rate_at_1_bar_per_s": -0.9, "its_range_over_the_methods": [-3.6, -0.9], "free_energy_of_reaction_eV": 1.44}, "900 °C": {"log10_prefactor_per_s": 10.2, "log10_rate_once_there_per_s": 5.6, "log10_rate_at_1_bar_per_s": 1.6, "its_range_over_the_methods": [0.1, 1.6], "free_energy_of_reaction_eV": 2.19}}}, "doubts": ["Some of these results are doubtful; see the notes after them."], "notes_on_the_results": {"doubts": ["The path's stretches weren't all joined by saddles' own descents, so it may have a further hump."]}}, {"cell": 1, "atoms_M_and_X": [23, 82], "chosen_for": "low products", "outcome": "The path has one saddle. M and X stay bonded in the products.", "over_the_free_gas_and_the_bare_film_eV": {"before the top": {"r²SCAN+rVV10": -0.44, "r²SCAN": -0.17, "rev-vdW-DF2": -0.41, "PBE0-D3(BJ)": -0.44}, "top": {"r²SCAN+rVV10": 0.11, "r²SCAN": 0.4, "rev-vdW-DF2": 0.15, "PBE0-D3(BJ)": 0.18}, "products": {"r²SCAN+rVV10": -1.12, "r²SCAN": -0.82, "rev-vdW-DF2": -1.05, "PBE0-D3(BJ)": -1.05}}, "barrier_eV": {"r²SCAN+rVV10": 0.55, "r²SCAN": 0.57, "rev-vdW-DF2": 0.55, "PBE0-D3(BJ)": 0.62}, "r²SCAN+rVV10": {"zero-point_energies_to_add_eV": {"before the top": 0.04, "top": 0.0, "products": 0.15}, "top's_imaginary_wavenumber_with_the_rest_of_the_film_held_per_cm": 348, "bare_film": {"M's_neighbours_Å": "O 1.74, O 1.75, O 1.77, O 1.77", "X's_neighbours_Å": "Ge 1.74, Ge 1.75", "angles_at_X_from_M_degrees": [136], "distances_Å": {"M–X": 1.74}, "Bader_charges": {"M": 2.5, "X": -1.25}, "gap_at_Γ_eV": {"r²SCAN+rVV10": 3.92, "PBE0-D3(BJ)": 6.01}}, "before the top": {"distances_Å": {"M–X": 1.74, "M–Y": 4.08, "Y–H": 1.43, "X–H": 2.41}, "Bader_charges": {"M": 2.49, "X": -1.26, "Y": -0.15, "H": 0.17}, "Y's_neighbours_Å": "H 1.43", "gap_at_Γ_eV": {"r²SCAN+rVV10": 3.0, "PBE0-D3(BJ)": 4.75}}, "top": {"distances_Å": {"M–X": 1.83, "M–Y": 2.97, "Y–H": 1.74, "X–H": 1.19}, "Bader_charges": {"M": 2.46, "X": -1.24, "Y": -0.53, "H": 0.51}, "gap_at_Γ_eV": {"r²SCAN+rVV10": 2.26, "PBE0-D3(BJ)": 3.95}}, "products": {"distances_Å": {"M–X": 2.07, "M–Y": 2.3, "Y–H": 3.73, "X–H": 0.99}, "Bader_charges": {"M": 2.32, "X": -1.29, "Y": -0.42, "H": 0.68}, "Y's_neighbours_Å": "Ge 2.30", "gap_at_Γ_eV": {"r²SCAN+rVV10": 3.15, "PBE0-D3(BJ)": 4.95}}, "atoms_about_M_at_the_top_Å": "Ge(M) 0.00 0.00 0.00; O 0.60 -1.58 0.41; O -1.69 0.33 0.37; O 0.61 1.41 0.92; O(X) 0.90 0.32 -1.56; H(H) 0.20 -0.37 -2.23; Br(Y) -1.22 -1.38 -2.32; Ge 1.73 1.82 -2.19; O 0.38 2.84 -2.59; O 2.53 1.28 -3.63; O 0.56 -0.30 -5.00", "rates": {"25 °C": {"log10_prefactor_per_s": 12.8, "log10_rate_once_there_per_s": 3.5, "log10_rate_at_1_bar_per_s": 3.2, "its_range_over_the_methods": [-1.4, 3.2], "free_energy_of_reaction_eV": -0.53}, "400 °C": {"log10_prefactor_per_s": 12.3, "log10_rate_once_there_per_s": 8.2, "log10_rate_at_1_bar_per_s": 4.6, "its_range_over_the_methods": [2.4, 4.6], "free_energy_of_reaction_eV": 0.04}, "900 °C": {"log10_prefactor_per_s": 12.1, "log10_rate_once_there_per_s": 9.8, "log10_rate_at_1_bar_per_s": 5.1, "its_range_over_the_methods": [3.9, 5.1], "free_energy_of_reaction_eV": 0.77}}}}, {"cell": 1, "atoms_M_and_X": [29, 66], "chosen_for": "being typical", "outcome": "The path has 2 saddles. With the rest of the film held, the reacting atoms have no unstable vibration at the top, so their softest stands in for it, and any rate is rougher. M and X stay bonded in the products.", "over_the_free_gas_and_the_bare_film_eV": {"before the top": {"r²SCAN+rVV10": -0.06, "r²SCAN": 0.3, "rev-vdW-DF2": 0.08, "PBE0-D3(BJ)": -0.01}, "top": {"r²SCAN+rVV10": 0.5, "r²SCAN": 0.86, "rev-vdW-DF2": 0.58, "PBE0-D3(BJ)": 0.63}, "products": {"r²SCAN+rVV10": 0.41, "r²SCAN": 0.77, "rev-vdW-DF2": 0.44, "PBE0-D3(BJ)": 0.59}}, "barrier_eV": {"r²SCAN+rVV10": 0.56, "r²SCAN": 0.56, "rev-vdW-DF2": 0.5, "PBE0-D3(BJ)": 0.64}, "r²SCAN+rVV10": {"zero-point_energies_to_add_eV": {"before the top": 0.05, "top": 0.13, "products": 0.16}, "each_step's_start,_saddle_and_end_over_the_path's_start,_at_the_search's_settings,_eV": [[0.0, 0.56, 0.42], [0.42, 0.56, 0.49]], "bare_film": {"M's_neighbours_Å": "O 1.75, O 1.76, O 1.76, O 1.78", "X's_neighbours_Å": "Ge 1.75, Ge 1.76", "angles_at_X_from_M_degrees": [116], "distances_Å": {"M–X": 1.76}, "Bader_charges": {"M": 2.49, "X": -1.23}, "gap_at_Γ_eV": {"r²SCAN+rVV10": 3.92, "PBE0-D3(BJ)": 6.01}}, "before the top": {"distances_Å": {"M–X": 1.77, "M–Y": 3.82, "Y–H": 1.44, "X–H": 3.33}, "Bader_charges": {"M": 2.49, "X": -1.23, "Y": -0.15, "H": 0.18}, "Y's_neighbours_Å": "H 1.44", "gap_at_Γ_eV": {"r²SCAN+rVV10": 2.97, "PBE0-D3(BJ)": 4.78}}, "top": {"distances_Å": {"M–X": 1.92, "M–Y": 2.92, "Y–H": 2.28, "X–H": 1.01}, "Bader_charges": {"M": 2.42, "X": -1.28, "Y": -0.62, "H": 0.66}, "gap_at_Γ_eV": {"r²SCAN+rVV10": 2.36, "PBE0-D3(BJ)": 4.06}}, "products": {"distances_Å": {"M–X": 1.96, "M–Y": 2.43, "Y–H": 3.64, "X–H": 0.98}, "Bader_charges": {"M": 2.33, "X": -1.27, "Y": -0.46, "H": 0.68}, "Y's_neighbours_Å": "Ge 2.43", "gap_at_Γ_eV": {"r²SCAN+rVV10": 3.04, "PBE0-D3(BJ)": 4.85}}, "atoms_about_M_at_the_top_Å": "Ge(M) 0.00 0.00 0.00; O 0.91 -1.47 0.07; O -0.02 1.68 -0.51; O -0.52 -0.04 1.71; O(X) -1.64 -0.33 -0.95; H(H) -1.29 -0.39 -1.89; O 2.54 1.29 -0.19; Br(Y) 0.82 -0.52 -2.75; O -2.58 1.78 0.74; Ge -3.05 0.80 -0.62; O -3.31 1.88 -1.96; O -4.34 -0.31 -0.30", "rates": {"25 °C": {"log10_prefactor_per_s": 10.8, "log10_rate_once_there_per_s": 1.4, "log10_rate_at_1_bar_per_s": -5.7, "its_range_over_the_methods": [-11.8, -5.7], "free_energy_of_reaction_eV": 1.01}, "400 °C": {"log10_prefactor_per_s": 11.4, "log10_rate_once_there_per_s": 7.2, "log10_rate_at_1_bar_per_s": 0.1, "its_range_over_the_methods": [-2.6, 0.1], "free_energy_of_reaction_eV": 1.59}, "900 °C": {"log10_prefactor_per_s": 11.5, "log10_rate_once_there_per_s": 9.2, "log10_rate_at_1_bar_per_s": 2.2, "its_range_over_the_methods": [0.6, 2.2], "free_energy_of_reaction_eV": 2.33}}}}, {"cell": 2, "atoms_M_and_X": [33, 73], "chosen_for": "being typical", "outcome": "The path has 2 saddles. The barrier counts from another minimum of the molecule's, which lies 0.06 eV under the path's start. With the rest of the film held, the reacting atoms have no unstable vibration at the top, so their softest stands in for it, and any rate is rougher. The products' lowest form is 0.08 eV under the path's own end. M and X stay bonded in the products.", "over_the_free_gas_and_the_bare_film_eV": {"before the top": {"r²SCAN+rVV10": -0.46, "r²SCAN": -0.2, "rev-vdW-DF2": -0.45, "PBE0-D3(BJ)": -0.46}, "top": {"r²SCAN+rVV10": 0.54, "r²SCAN": 0.87, "rev-vdW-DF2": 0.52, "PBE0-D3(BJ)": 0.78}, "products": {"r²SCAN+rVV10": 0.19, "r²SCAN": 0.53, "rev-vdW-DF2": 0.26, "PBE0-D3(BJ)": 0.35}}, "barrier_eV": {"r²SCAN+rVV10": 1.01, "r²SCAN": 1.07, "rev-vdW-DF2": 0.97, "PBE0-D3(BJ)": 1.23}, "r²SCAN+rVV10": {"zero-point_energies_to_add_eV": {"before the top": 0.03, "top": 0.15, "products": 0.15}, "each_step's_start,_saddle_and_end_over_the_path's_start,_at_the_search's_settings,_eV": [[0.0, 0.79, 0.56], [0.56, 0.93, 0.67]], "bare_film": {"M's_neighbours_Å": "O 1.75, O 1.75, O 1.75, O 1.76", "X's_neighbours_Å": "Ge 1.75, Ge 1.75", "angles_at_X_from_M_degrees": [135], "distances_Å": {"M–X": 1.75}, "Bader_charges": {"M": 2.53, "X": -1.27}, "gap_at_Γ_eV": {"r²SCAN+rVV10": 3.8, "PBE0-D3(BJ)": 5.89}}, "before the top": {"distances_Å": {"M–X": 1.75, "M–Y": 4.58, "Y–H": 1.43, "X–H": 5.02}, "Bader_charges": {"M": 2.53, "X": -1.27, "Y": -0.13, "H": 0.17}, "Y's_neighbours_Å": "H 1.43", "gap_at_Γ_eV": {"r²SCAN+rVV10": 3.12, "PBE0-D3(BJ)": 4.87}}, "top": {"distances_Å": {"M–X": 2.04, "M–Y": 2.55, "Y–H": 2.77, "X–H": 0.98}, "Bader_charges": {"M": 2.39, "X": -1.28, "Y": -0.44, "H": 0.66}, "other_bonds_changed": {"made": {"Ge–Br(Y)": 1}}, "gap_at_Γ_eV": {"r²SCAN+rVV10": 3.42, "PBE0-D3(BJ)": 5.27}}, "products": {"distances_Å": {"M–X": 2.17, "M–Y": 2.34, "Y–H": 3.84, "X–H": 0.98}, "Bader_charges": {"M": 2.34, "X": -1.26, "Y": -0.41, "H": 0.65}, "Y's_neighbours_Å": "Ge 2.34", "gap_at_Γ_eV": {"r²SCAN+rVV10": 3.38, "PBE0-D3(BJ)": 5.18}}, "atoms_about_M_at_the_top_Å": "Ge(M) 0.00 0.00 0.00; O -0.23 1.39 -1.03; O -1.20 -1.19 -0.50; O 1.48 -0.82 -0.52; O(X) 1.19 1.05 1.29; H(H) 0.72 1.85 1.59; Br(Y) -1.61 0.39 1.93; Ge -2.71 -1.46 0.46; Ge -0.24 3.11 -0.77; Ge 2.50 0.65 2.49; O -0.65 3.51 0.88; O 2.91 -0.96 2.06; O -3.94 -1.33 1.77; O 1.85 0.93 4.08; O 1.60 3.57 2.40; O 3.74 1.84 2.15; Ge 0.30 4.62 1.86", "rates": {"25 °C": {"log10_prefactor_per_s": 9.3, "log10_rate_once_there_per_s": -7.7, "log10_rate_at_1_bar_per_s": -7.8, "its_range_over_the_methods": [-12.5, -7.2], "free_energy_of_reaction_eV": 0.78}, "400 °C": {"log10_prefactor_per_s": 10.1, "log10_rate_once_there_per_s": 2.6, "log10_rate_at_1_bar_per_s": -0.6, "its_range_over_the_methods": [-3.0, -0.4], "free_energy_of_reaction_eV": 1.35}, "900 °C": {"log10_prefactor_per_s": 10.3, "log10_rate_once_there_per_s": 6.0, "log10_rate_at_1_bar_per_s": 1.7, "its_range_over_the_methods": [0.3, 1.8], "free_energy_of_reaction_eV": 2.07}}}}, {"cell": 3, "atoms_M_and_X": [30, 104], "chosen_for": "a low top", "outcome": "The path has one saddle. The barrier counts from another minimum of the molecule's, which lies 0.02 eV under the path's start. With the rest of the film held, the reacting atoms have no unstable vibration at the top, so their softest stands in for it, and any rate is rougher. M and X stay bonded in the products.", "over_the_free_gas_and_the_bare_film_eV": {"before the top": {"r²SCAN+rVV10": -0.26, "r²SCAN": 0.1, "rev-vdW-DF2": -0.18, "PBE0-D3(BJ)": -0.16}, "top": {"r²SCAN+rVV10": -0.11, "r²SCAN": 0.25, "rev-vdW-DF2": -0.03, "PBE0-D3(BJ)": 0.05}, "products": {"r²SCAN+rVV10": -0.39, "r²SCAN": -0.03, "rev-vdW-DF2": -0.31, "PBE0-D3(BJ)": -0.28}}, "barrier_eV": {"r²SCAN+rVV10": 0.15, "r²SCAN": 0.15, "rev-vdW-DF2": 0.15, "PBE0-D3(BJ)": 0.21}, "r²SCAN+rVV10": {"zero-point_energies_to_add_eV": {"before the top": 0.05, "top": 0.0, "products": 0.13}, "bare_film": {"M's_neighbours_Å": "O 1.74, O 1.75, O 1.77, O 1.78", "X's_neighbours_Å": "Ge 1.74, Ge 1.75", "angles_at_X_from_M_degrees": [131], "distances_Å": {"M–X": 1.74}, "Bader_charges": {"M": 2.5, "X": -1.26}, "gap_at_Γ_eV": {"r²SCAN+rVV10": 3.62, "PBE0-D3(BJ)": 5.71}}, "before the top": {"distances_Å": {"M–X": 1.74, "M–Y": 3.14, "Y–H": 1.44, "X–H": 3.24}, "Bader_charges": {"M": 2.49, "X": -1.26, "Y": -0.15, "H": 0.2}, "Y's_neighbours_Å": "H 1.44", "gap_at_Γ_eV": {"r²SCAN+rVV10": 2.84, "PBE0-D3(BJ)": 4.63}}, "top": {"distances_Å": {"M–X": 1.8, "M–Y": 3.25, "Y–H": 1.69, "X–H": 1.22}, "Bader_charges": {"M": 2.49, "X": -1.26, "Y": -0.5, "H": 0.49}, "gap_at_Γ_eV": {"r²SCAN+rVV10": 2.39, "PBE0-D3(BJ)": 4.11}}, "products": {"distances_Å": {"M–X": 1.9, "M–Y": 2.41, "Y–H": 3.25, "X–H": 1.03}, "Bader_charges": {"M": 2.35, "X": -1.31, "Y": -0.48, "H": 0.68}, "Y's_neighbours_Å": "Ge 2.41", "gap_at_Γ_eV": {"r²SCAN+rVV10": 2.23, "PBE0-D3(BJ)": 3.98}}, "atoms_about_M_at_the_top_Å": "Ge(M) 0.00 0.00 0.00; O -1.63 -0.21 -0.55; O 0.16 1.69 0.46; O 0.61 -0.84 1.42; O(X) 1.10 -0.41 -1.37; H(H) 0.78 -1.58 -1.51; Br(Y) -0.02 -3.03 -1.18; Ge 2.26 0.54 -2.40; O 2.82 1.71 -1.23; O -1.13 -0.31 -3.41; O 1.29 1.13 -3.68; O 3.42 -2.59 -0.73; O 3.43 -0.67 -2.87", "rates": {"25 °C": {"log10_prefactor_per_s": 12.9, "log10_rate_once_there_per_s": 10.5, "log10_rate_at_1_bar_per_s": 6.9, "its_range_over_the_methods": [0.6, 6.9], "free_energy_of_reaction_eV": 0.19}, "400 °C": {"log10_prefactor_per_s": 12.4, "log10_rate_once_there_per_s": 11.3, "log10_rate_at_1_bar_per_s": 5.8, "its_range_over_the_methods": [3.1, 5.8], "free_energy_of_reaction_eV": 0.76}, "900 °C": {"log10_prefactor_per_s": 12.3, "log10_rate_once_there_per_s": 11.7, "log10_rate_at_1_bar_per_s": 5.7, "its_range_over_the_methods": [4.1, 5.7], "free_energy_of_reaction_eV": 1.51}}}, "doubts": ["Some of these results are doubtful; see the notes after them."], "notes_on_the_results": {"doubts": ["The path's stretches weren't all joined by saddles' own descents, so it may have a further hump."]}}], "run_times": ["r²SCAN+rVV10 relaxation of the film alone, in VASP, 3 runs (108 atoms): 609 to 885 s each on 16 vCPUs (AMD EPYC, Intel Xeon).", "a search for the reaction's paths with the learned potential PET-MAD and D3(BJ), 3 runs (110 atoms): 3,614 to 4,576 s each on 8 vCPUs (AMD EPYC, Intel Xeon).", "r²SCAN+rVV10 search for the saddle and its two sides, in VASP, with the learned potential PET-MAD choosing the steps, 6 runs (110 atoms): 5,130 to 8,789 s each on 16 vCPUs (AMD EPYC, Intel Xeon).", "r²SCAN+rVV10 relaxation of the products, in VASP, with the learned potential PET-MAD choosing the steps, 6 runs (110 atoms): 356 to 1,022 s each on 16 vCPUs (AMD EPYC, Intel Xeon).", "single points in r²SCAN+rVV10, then rev-vdW-DF2, then r²SCAN, then PBE0-D3(BJ), in VASP, 22 runs (2 to 110 atoms): 338 to 8,235 s each on 16 vCPUs (AMD EPYC, Intel Xeon).", "r²SCAN+rVV10 vibrations of the reacting atoms, by finite differences, in VASP, 24 runs (108 to 110 atoms): 1,331 to 4,597 s each on 16 vCPUs (AMD EPYC, Intel Xeon).", "r²SCAN+rVV10 single points with no spin, opposed spins and as a triplet, in VASP, 12 runs (110 atoms): 984 to 6,453 s each on 16 vCPUs (AMD EPYC, Intel Xeon).", "r²SCAN+rVV10 relaxation of the film once the gas is taken out, in VASP, with the learned potential PET-MAD choosing the steps, 6 runs (108 atoms): 420 to 1,720 s each on 16 vCPUs (AMD EPYC).", "r²SCAN+rVV10 relaxation and vibrations of the free gas, in VASP (2 atoms): 370 s on 16 vCPUs (AMD EPYC)."]}